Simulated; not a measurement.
{"material": "amorphous SiO₂/largely crystalline HfO₂ with an oxide layer of 50% Gd and 50% Ge", "family": "dipole layers between amorphous silica and largely crystalline hafnia", "design": {"dopant": "Ge", "codopant": "Gd", "share": 50}, "added_cations_1e14_per_cm2": {"Gd": 3.63, "Ge": 3.63}, "method": "Learned potentials made this structure. NEP89 quenched the two films, and PET-MAD relaxed them, and then, with every mass set to 25 u, melted the middle of the stack at 5000 K, held it at 3200 K for 4.5 ps, cooled it to 1400 K in 9 ps and then to 100 K, and relaxed it. r²SCAN in VASP at 420 eV (PAW, Γ point, dipole correction) then relaxed it for up to 12 steps, towards 0.12 eV/Å. Atoms tagged 0 stayed where the potentials put them, and those tagged 2 moved as one body. A threshold shift is the vacuum step of a blank, which is the same stack with a layer of HfO₂, less this stack's. The learned potential is poor for open 4f shells, so it melted Y in place of Gd, and only the DFT relaxation tells the two apart. There Gd is trivalent, with its 4f electrons held in the core, so their levels are left out of the gap. Our DFT code has no PAW file of Eu, Gd or Yb with 4f in the core, so VASP calculated these cells. The undoped ones are our DFT code's.", "check_against_measurements": "This method missed its check: for six elements, differences between mean shifts were 0.32 V off, where 0.25 was allowed and predicting no change gives 0.44. That supports a large change's direction, and not its size. The other quantities are unchecked. Measured with Gd alone, in other stacks: about −0.35 V from a cap of unknown dose, though +0.11 V without the gate's silicon overlayer (Caraveo-Frescas et al., Applied Physics Letters, 2012). No measured shift was compared for Ge.", "limits": "There is no silicon channel, gate metal or fixed charge, and the layer was put at the interface by hand. The potentials have no explicit long-range electrostatics. PET-MAD's energies favour large dipoles more than r²SCAN's do, so it probably exaggerates differences between layers. The slab's free faces can set its gap. The melt's height is fixed by an assumed volume for each oxide, which the added thickness mostly repeats.", "note": "This is one small glass. Its step scatters from glass to glass by 0.6 to 1.2 V, depending on the layer, so only the mean of many is a prediction. A state's shares are of its weight inside VASP's PAW spheres, and another division would give other shares.", "zero_of_the_shifts": "The blank only adds HfO₂ to HfO₂, which should shift nothing, yet its vacuum step lies 0.26 ± 0.05 V from that of the stack with no layer, for an unknown cause. So the zero of these shifts is unsure by about that much, and those from the blank were mostly more negative than the measured ones.", "threshold_shift_of_all_cells_V": {"mean": -0.28, "standard_error": 0.069, "cells": 125, "mean_from_the_stack_with_no_layer": -0.024}, "left_out_of_the_mean_because": "the gap was under 0.2 eV", "r2SCAN": {"vacuum_step_hafnia_less_silica_eV": -0.707, "slab_gap_eV": 0.037, "highest_filled_state_shares": {"O": 0.92, "Si": 0.0, "Hf": 0.05, "Ge": 0.02, "Gd": 0.0}, "lowest_empty_state_shares": {"O": 0.65, "Si": 0.0, "Hf": 0.02, "Ge": 0.31, "Gd": 0.02}, "threshold_shift_V": -0.812, "largest_force_left_eV_per_angstrom": 1.683, "dopants": {"Gd": {"effective_coordination_number": 4.71, "oxygen_bond_angstrom": 2.244, "share_of_its_oxygens_on_Si": 0.5, "share_of_its_oxygens_on_Hf": 0.5}, "Ge": {"effective_coordination_number": 3.69, "oxygen_bond_angstrom": 1.764, "share_of_its_oxygens_on_Si": 0.21, "share_of_its_oxygens_on_Hf": 0.71}}, "Si_O_Si_bridges": 43, "oxygens_on_one_Si": 11, "O_O_bonds": 0}, "structure_from_the_learned_potentials": {"cell_angstrom": [10.5, 10.5, 29.0], "elements": "O Si O Si O O O Si O O Si Si O O Si Si O Si O Si O O O O O O Si O O Si Si O Si O O O O O O O O O Si O Si Si Si Si O O O O O O O O Si Si O O O O Si Si O O Si O O O O Si O O Hf O Hf O O O O O O O Hf Hf O Hf O O O O O O O O O O O Hf O Hf O O O Hf Hf O Hf O Hf O O O O Hf O O O O O Hf Hf Hf O Hf O Hf O O O O O Hf Hf O Hf Hf Hf O Hf O Hf O Ge O O Gd O O Ge O Gd O O O O O O O Gd Gd Ge O Ge O", "tags": "1001101011100111000101100011100111001000000110010111100010001011001111101211211111111112221221112222222121112221222121212221111122212112222111221111111111111111111111", "positions_angstrom": [[6.506, 1.661, 12.243], [8.084, 5.656, 6.477], [2.458, 1.23, 7.674], [0.571, 1.685, 11.721], [4.107, 6.296, 9.835], [4.621, 7.228, 5.382], [2.505, 3.198, 9.688], [8.967, 0.831, 7.062], [8.027, 3.85, 12.226], [6.13, 8.109, 10.586], [2.9, 3.303, 11.26], [7.81, 8.662, 6.679], [7.625, 8.585, 8.312], [8.174, 6.667, 10.458], [3.189, 6.388, 11.154], [6.648, 9.218, 9.496], [8.011, 5.58, 8.106], [2.859, 3.557, 5.644], [8.404, 7.239, 6.15], [7.614, 6.467, 14.473], [5.014, 1.647, 7.12], [9.051, 6.838, 18.346], [0.22, 3.281, 11.915], [6.356, 9.006, 6.047], [0.539, 3.223, 7.842], [4.599, 8.04, 7.846], [5.312, 1.55, 11.131], [9.391, 4.425, 10.036], [7.436, 7.094, 12.973], [5.016, 5.669, 5.796], [3.93, 6.607, 8.272], [7.373, 10.277, 10.52], [1.217, 7.381, 9.093], [2.786, 4.893, 11.739], [9.648, 1.973, 6.113], [4.716, 5.544, 7.374], [1.083, 0.832, 10.316], [10.43, 6.488, 8.83], [6.643, 5.344, 5.712], [5.637, 10.237, 8.636], [2.336, 6.854, 8.03], [2.965, 3.714, 7.256], [6.07, 1.26, 8.267], [9.372, 1.418, 11.281], [6.869, 6.85, 11.415], [10.417, 3.417, 6.323], [4.815, 8.59, 6.316], [10.216, 10.04, 13.769], [9.85, 0.458, 8.356], [9.766, 9.457, 10.667], [8.665, 10.104, 13.038], [2.225, 2.123, 12.073], [1.729, 7.005, 10.606], [3.967, 4.629, 5.05], [7.546, 1.38, 7.62], [0.984, 8.976, 8.922], [8.717, 10.479, 11.396], [3.644, 0.997, 6.532], [3.87, 9.921, 6.101], [9.304, 4.615, 6.093], [4.429, 0.257, 11.395], [1.226, 3.705, 5.341], [9.014, 5.822, 9.362], [9.456, 4.256, 11.671], [8.76, 9.914, 6.274], [3.258, 1.998, 5.285], [0.185, 10.234, 9.545], [5.805, 5.687, 11.651], [5.87, 2.029, 9.662], [9.918, 5.64, 12.364], [0.566, 0.676, 13.034], [2.073, 2.758, 8.208], [8.41, 2.673, 20.132], [3.25, 9.181, 22.129], [6.758, 3.39, 19.25], [8.519, 8.388, 20.279], [1.498, 8.067, 22.414], [0.68, 8.012, 17.242], [1.61, 2.678, 20.257], [7.21, 4.839, 14.699], [6.34, 8.32, 17.873], [0.201, 10.452, 19.586], [7.366, 10.215, 15.763], [5.269, 2.16, 14.644], [2.006, 0.89, 19.197], [3.212, 3.678, 19.63], [5.185, 8.072, 20.179], [10.249, 0.154, 23.517], [8.497, 4.252, 23.943], [4.996, 4.251, 23.95], [2.754, 10.298, 14.896], [8.5, 1.446, 23.892], [1.5, 9.506, 23.941], [6.795, 0.545, 19.229], [1.42, 7.951, 20.171], [3.57, 10.406, 19.722], [10.248, 9.182, 22.128], [8.497, 9.504, 23.943], [4.998, 6.694, 23.893], [3.25, 5.401, 23.519], [10.245, 1.404, 21.932], [3.25, 0.151, 23.52], [1.495, 6.695, 23.886], [8.069, 2.189, 15.043], [1.494, 1.447, 23.889], [8.784, 0.799, 19.441], [10.247, 8.436, 19.056], [1.248, 6.0, 15.219], [6.748, 0.152, 23.519], [3.251, 3.932, 22.128], [8.496, 2.816, 22.417], [10.085, 10.364, 15.364], [6.744, 3.932, 22.13], [3.25, 1.405, 21.937], [4.999, 9.502, 23.946], [2.323, 8.989, 16.444], [6.743, 6.655, 21.937], [3.169, 2.389, 18.161], [6.746, 9.183, 22.127], [1.184, 5.039, 17.615], [10.248, 6.654, 21.933], [8.497, 8.067, 22.417], [6.747, 5.4, 23.521], [5.719, 8.932, 15.887], [5.02, 3.046, 20.203], [3.28, 7.388, 19.699], [3.439, 8.314, 17.982], [10.144, 6.117, 16.733], [1.501, 4.253, 23.943], [3.249, 6.655, 21.935], [5.002, 1.445, 23.895], [4.788, 10.38, 16.973], [8.5, 6.693, 23.887], [6.705, 0.98, 14.126], [7.202, 7.198, 19.313], [10.249, 3.93, 22.128], [4.998, 8.065, 22.418], [1.5, 2.816, 22.416], [10.249, 5.401, 23.516], [8.934, 9.614, 17.958], [5.252, 9.861, 18.865], [3.902, 7.99, 15.29], [4.997, 2.814, 22.42], [6.747, 1.406, 21.935], [4.481, 6.208, 14.881], [5.525, 9.804, 14.054], [4.503, 2.986, 11.487], [3.463, 1.621, 15.959], [3.831, 5.501, 16.411], [0.547, 8.679, 13.619], [2.205, 4.821, 16.212], [3.319, 7.381, 12.428], [0.96, 6.664, 13.145], [3.432, 5.549, 19.253], [6.619, 3.291, 17.278], [6.819, 5.302, 19.349], [1.921, 0.204, 17.34], [9.028, 1.583, 17.623], [2.295, 3.302, 15.448], [6.341, 7.061, 15.356], [6.094, 3.944, 12.86], [3.572, 9.582, 13.018], [8.866, 0.189, 16.554], [9.016, 6.817, 15.152], [7.775, 3.617, 15.989], [9.114, 4.434, 16.668]]}, "structure_after_r2SCAN": {"cell_angstrom": [10.5, 10.5, 29.0], "elements": "O Si O Si O O O Si O O Si Si O O Si Si O Si O Si O O O O O O Si O O Si Si O Si O O O O O O O O O Si O Si Si Si Si O O O O O O O O Si Si O O O O Si Si O O Si O O O O Si O O Hf O Hf O O O O O O O Hf Hf O Hf O O O O O O O O O O O Hf O Hf O O O Hf Hf O Hf O Hf O O O O Hf O O O O O Hf Hf Hf O Hf O Hf O O O O O Hf Hf O Hf Hf Hf O Hf O Hf O Ge O O Gd O O Ge O Gd O O O O O O O Gd Gd Ge O Ge O", "tags": "1001101011100111000101100011100111001000000110010111100010001011001111101211211111111112221221112222222121112221222121212221111122212112222111221111111111111111111111", "positions_angstrom": [[6.524, 1.687, 12.227], [8.084, 5.656, 6.477], [2.458, 1.23, 7.674], [0.552, 1.707, 11.812], [4.109, 6.324, 9.856], [4.621, 7.228, 5.382], [2.519, 3.203, 9.686], [8.967, 0.831, 7.062], [7.935, 3.86, 12.311], [6.108, 8.139, 10.612], [2.924, 3.324, 11.237], [7.81, 8.662, 6.679], [7.625, 8.585, 8.312], [8.114, 6.679, 10.474], [3.198, 6.391, 11.176], [6.645, 9.226, 9.483], [8.011, 5.58, 8.106], [2.859, 3.557, 5.644], [8.404, 7.239, 6.15], [7.555, 6.484, 14.512], [5.014, 1.647, 7.12], [9.039, 6.97, 18.333], [0.088, 3.308, 12.079], [6.356, 9.006, 6.047], [0.539, 3.223, 7.842], [4.599, 8.04, 7.846], [5.336, 1.59, 11.111], [9.356, 4.507, 10.148], [7.456, 7.186, 13.034], [5.016, 5.669, 5.796], [3.93, 6.607, 8.272], [7.369, 10.256, 10.553], [1.224, 7.387, 9.088], [2.792, 4.898, 11.739], [9.648, 1.973, 6.113], [4.716, 5.544, 7.374], [1.072, 0.817, 10.404], [10.43, 6.488, 8.83], [6.643, 5.344, 5.712], [5.637, 10.237, 8.636], [2.336, 6.854, 8.03], [2.965, 3.714, 7.256], [6.07, 1.26, 8.267], [9.376, 1.365, 11.343], [6.859, 6.934, 11.48], [10.417, 3.417, 6.323], [4.815, 8.59, 6.316], [10.273, 10.002, 13.801], [9.85, 0.458, 8.356], [9.769, 9.423, 10.655], [8.722, 10.0, 13.073], [2.177, 2.23, 12.127], [1.767, 7.07, 10.634], [3.967, 4.629, 5.05], [7.546, 1.38, 7.62], [0.984, 8.976, 8.922], [8.719, 10.405, 11.429], [3.644, 0.997, 6.532], [3.87, 9.921, 6.101], [9.304, 4.615, 6.093], [4.42, 0.322, 11.379], [1.226, 3.705, 5.341], [8.99, 5.868, 9.364], [9.359, 4.315, 11.772], [8.76, 9.914, 6.274], [3.258, 1.998, 5.285], [0.192, 10.239, 9.538], [5.725, 5.842, 11.919], [5.871, 2.06, 9.649], [9.675, 5.724, 12.526], [0.577, 0.733, 13.157], [2.073, 2.758, 8.208], [8.345, 2.885, 19.878], [3.195, 9.476, 21.791], [6.666, 3.574, 19.015], [8.416, 8.628, 20.061], [1.443, 8.362, 22.077], [0.616, 8.098, 17.225], [1.551, 2.914, 20.009], [7.164, 4.874, 14.757], [6.32, 8.417, 17.69], [0.164, 10.675, 19.386], [7.341, 10.183, 15.668], [5.243, 2.088, 14.542], [1.983, 1.088, 19.065], [3.125, 3.944, 19.356], [5.099, 8.236, 19.925], [10.194, 0.449, 23.18], [8.442, 4.546, 23.606], [4.941, 4.546, 23.613], [2.778, 10.312, 14.841], [8.445, 1.741, 23.555], [1.445, 9.8, 23.604], [6.76, 0.698, 19.063], [1.427, 8.214, 19.946], [3.549, 10.555, 19.469], [10.193, 9.476, 21.79], [8.442, 9.798, 23.606], [4.943, 6.989, 23.556], [3.195, 5.696, 23.182], [10.19, 1.699, 21.595], [3.195, 0.446, 23.182], [1.44, 6.99, 23.549], [8.048, 2.176, 14.978], [1.439, 1.742, 23.552], [8.739, 1.006, 19.284], [10.194, 8.644, 18.96], [1.216, 6.154, 15.317], [6.693, 0.447, 23.182], [3.196, 4.226, 21.791], [8.442, 3.111, 22.08], [10.108, 10.227, 15.409], [6.689, 4.227, 21.792], [3.195, 1.7, 21.6], [4.944, 9.797, 23.609], [2.183, 9.073, 16.342], [6.688, 6.95, 21.6], [3.114, 2.536, 18.005], [6.691, 9.478, 21.79], [1.188, 5.118, 17.679], [10.193, 6.949, 21.596], [8.442, 8.362, 22.08], [6.692, 5.695, 23.184], [5.665, 9.02, 15.825], [4.922, 3.331, 19.931], [3.237, 7.57, 19.414], [3.445, 8.445, 17.697], [10.084, 6.195, 16.838], [1.446, 4.548, 23.606], [3.194, 6.95, 21.598], [4.947, 1.74, 23.558], [4.825, 10.457, 16.81], [8.444, 6.988, 23.55], [6.7, 0.938, 14.075], [7.136, 7.358, 19.125], [10.194, 4.224, 21.79], [4.943, 8.359, 22.081], [1.445, 3.111, 22.078], [10.194, 5.696, 23.179], [8.889, 9.76, 17.872], [5.249, 10.019, 18.69], [3.818, 8.1, 15.156], [4.942, 3.109, 22.082], [6.692, 1.701, 21.598], [4.405, 6.481, 14.864], [5.62, 9.704, 13.91], [4.509, 3.008, 11.481], [3.426, 1.69, 15.909], [3.846, 5.592, 16.256], [0.706, 8.686, 13.665], [2.159, 4.93, 16.234], [3.326, 7.213, 12.602], [0.951, 6.604, 13.177], [3.55, 5.769, 18.894], [6.435, 3.292, 17.085], [6.675, 5.484, 18.957], [1.942, 0.273, 17.263], [8.906, 1.736, 17.454], [2.365, 3.482, 15.38], [6.089, 7.0, 15.229], [5.962, 3.932, 13.006], [3.598, 9.541, 12.974], [8.808, 0.285, 16.451], [8.871, 6.896, 15.312], [7.812, 3.601, 15.967], [9.039, 4.522, 16.759]]}, "run_times": ["melt and quench of 2 cells with the learned potential PET-MAD, 64 runs (166 atoms): 2,104 to 4,694 s each on 4 vCPUs (AMD EPYC, Intel Xeon).", "r²SCAN relaxation in VASP, 128 runs (166 atoms): 551 to 18,823 s each on 16 vCPUs (AMD EPYC, Intel Xeon).", "HSE06 single point in VASP, 4 runs (166 atoms): 1,430 to 2,333 s each on 16 vCPUs (AMD EPYC, Intel Xeon)."]}